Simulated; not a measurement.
{"formula": "ScHfIn2", "space_group": "P4/mmm", "property": "plasma frequency and Fermi velocity", "method": {"name": "r²SCAN", "program": "The DFT code and BoltzTraP2 26.3.1", "known_error": "In our tests on 28 metals, its plasma frequencies missed the measured ones by 13% in the median and were mostly too high, most of all in the magnets Fe and FeSn, at 1.7 and 2.6 times the measured."}, "notes": ["BoltzTraP2 interpolated the bands from 330 irreducible k-points. The sums over the Fermi surface are at 300 K, without spin–orbit coupling. The plasma frequency is Drude's, unscreened. All electrons are taken to have one mean free path λ, which isn't calculated. Correlations that make electrons heavier are left out.", "These are the figures of the magnetic order that is given, and can change much with that order.", "The remaining notes are on the crystal's structure and ground state.", "r²SCAN can give a metal moments that are too large, or that the real one lacks, and can choose the wrong order."], "caution": "The crystal's structure or ground state is in some doubt; see the notes after the results.", "structure": {"cell": {"a": 3.136, "c": 8.844}, "sites": [["Sc", "1a", 0, 0, 0], ["Hf", "1b", 0, 0, 0.5], ["In", "2h", 0.5, 0.5, 0.2515]], "relaxed_in": "r²SCAN", "starting_structure": "a calculated one from the Alexandria database"}, "values": {"plasma_frequency_eV": 4.14, "rms_fermi_velocity_1e5_m_per_s": 5.24, "resistivity_times_mean_free_path_1e-16_ohm_m2": 16.0, "lowest_plasma_frequency_eV": 2.41, "highest_plasma_frequency_eV": 4.78, "resistivity_times_mean_free_path_along_best_axis_1e-16_ohm_m2": 12.3, "resistivity_times_mean_free_path_along_worst_axis_1e-16_ohm_m2": 41.1}, "ground_state": {"method": "r²SCAN", "program": "dft", "energy_above_hull_meV_per_atom": 1, "magnetic_order": "antiferromagnetic", "kind_of_order_is_decided_in_this_method": false}, "notes_on_the_results": {"notes": ["The plasma frequency is 4.78 eV in the ab plane and 2.41 along c, with a root mean square of 4.14. On their own k-mesh, these sums have 0.52 states per eV and atom at the Fermi level.", "The resistivity times λ is 12.3 × 10⁻¹⁶ Ω m² in the ab plane and 41.1 along c, with a harmonic mean of 16.0.", "The remaining notes are on the crystal's structure and ground state.", "The magnetic order is undecided, since the lowest states are too close to rank with confidence."]}, "run_times": {"this_property": ["r²SCAN single point with band energies, 5 runs (8 atoms, 1,350 k-points, spin-polarised): from 19 s (bands at 63 k-points) to 36 s (bands at 320 k-points) on 16 vCPUs (AMD EPYC), summing to 2.6 min.", "BoltzTraP2, band interpolation and Boltzmann transport, 3 runs (8 atoms, 14 bands): from 9 s (63 irreducible k-points) to 10 s (330 irreducible k-points) on 4 vCPUs (AMD EPYC), summing to 29 s.", "Together these used 43 vCPU-minutes."]}}